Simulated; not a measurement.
{"formula": "NaYRuH6", "space_group": "F-43m", "property": "phonon spectrum", "method": {"name": "harmonic phonons by finite displacements in r²SCAN", "program": "The DFT code for the forces and phonopy 4.13 for the interpolation, with our own scripts for the force constants and sums", "known_error": "In our tests of r²SCAN on insulators without moments, the highest optical frequency at Γ, without any longitudinal shift, was typically 1.3% from the measured one (91 crystals) and the entropy at 298 K 1.2% (62), with nine in ten within about 6 and 4%, but one soft polar mode was 30% too low."}, "notes": ["The force constants are from frozen waves at 8 distinct wavevectors, on a superlattice that is at least 19 Å across.", "The LO–TO splitting is from Born charges and ε∞ found by perturbation theory with r²SCAN.", "The sums over the modes are given whether or not the crystal survives to each temperature, and leave out anharmonicity and thermal expansion.", "An instability between the calculated wavevectors could be missed, as could a weak one to a uniform strain.", "The Debye temperature is that of a Debye spectrum with the same mean frequency, and can lie far from the usual one, which rests on the sound waves.", "The dispersion's lines are in the reciprocal axes of the conventional cell, and run from Γ up to the wave that doubles the primitive cell. At ζ = 0 the longitudinal modes have their shift for that direction.", "The remaining notes are on the crystal's structure and ground state.", "The gap in r²SCAN is typically 20 to 30% too narrow, by our tests."], "structure": {"cell": {"a": 6.994}, "sites": [["Na", "4a", 0, 0, 0], ["Y", "4b", 0.5, 0.5, 0.5], ["Ru", "4c", 0.25, 0.25, 0.25], ["H", "24g", 0.0075, 0.25, 0.25]], "relaxed_in": "r²SCAN", "starting_structure": "a calculated one, made by putting other elements into a structure from the Materials Project or the Crystallography Open Database and relaxing it with the learned potential PET-OMat"}, "values": {"has_imaginary_modes": false, "highest_frequency_cm-1": 1894, "optical_frequencies_at_gamma_cm-1": [169, 169, 169, 205, 205, 205, 460, 460, 460, 837, 837, 837, 844, 844, 844, 898, 898, 898, 1633, 1633, 1633, 1856, 1856, 1892], "frequencies_at_zone_boundary_cm-1": {"L": [101, 101, 159, 159, 175, 198, 202, 202, 215, 502, 527, 527, 816, 816, 829, 845, 858, 858, 885, 885, 912, 1586, 1586, 1707, 1870, 1870, 1878], "X": [124, 124, 146, 146, 146, 203, 211, 211, 248, 487, 560, 560, 807, 807, 843, 846, 846, 850, 890, 890, 900, 1624, 1624, 1630, 1856, 1869, 1894]}, "dispersion_cm-1": {"(ζ, 0, 0)": {"ζ = 0": [0, 0, 0, 169, 169, 194, 205, 205, 268, 460, 460, 460, 837, 837, 844, 844, 844, 844, 898, 898, 898, 1633, 1633, 1676, 1856, 1856, 1892], "ζ = 1/2": [76, 76, 125, 165, 165, 178, 208, 208, 263, 474, 510, 510, 820, 820, 846, 847, 848, 848, 894, 894, 898, 1629, 1629, 1650, 1856, 1874, 1885], "ζ = 1": [124, 124, 146, 146, 146, 203, 211, 211, 248, 487, 560, 560, 807, 807, 843, 846, 846, 850, 890, 890, 900, 1624, 1624, 1630, 1856, 1869, 1894]}, "(ζ, ζ, 0)": {"ζ = 0": [0, 0, 0, 169, 169, 194, 205, 205, 268, 460, 460, 460, 837, 837, 844, 844, 844, 844, 898, 898, 898, 1633, 1633, 1676, 1856, 1856, 1892], "ζ = 1/2": [104, 107, 148, 155, 169, 185, 204, 209, 238, 505, 523, 525, 815, 827, 833, 840, 851, 858, 884, 895, 902, 1586, 1628, 1672, 1870, 1872, 1878], "ζ = 1": [124, 124, 146, 146, 146, 203, 211, 211, 248, 487, 560, 560, 807, 807, 843, 846, 846, 850, 890, 890, 900, 1624, 1624, 1630, 1856, 1869, 1894]}, "(ζ, ζ, ζ)": {"ζ = 0": [0, 0, 0, 169, 169, 194, 205, 205, 268, 460, 460, 460, 837, 837, 844, 844, 844, 844, 898, 898, 898, 1633, 1633, 1676, 1856, 1856, 1892], "ζ = 1/4": [67, 67, 110, 166, 166, 194, 204, 204, 252, 481, 493, 493, 826, 826, 837, 845, 852, 852, 892, 892, 906, 1610, 1610, 1691, 1864, 1864, 1885], "ζ = 1/2": [101, 101, 159, 159, 175, 198, 202, 202, 215, 502, 527, 527, 816, 816, 829, 845, 858, 858, 885, 885, 912, 1586, 1586, 1707, 1870, 1870, 1878]}}, "density_of_states": {"bin_width_cm-1": 100, "percent_of_modes": [3, 19, 11, 0, 3, 8, 0, 0, 31, 2, 0, 0, 0, 0, 0, 2, 9, 0, 11]}, "mean_frequency_cm-1": 788, "mean_frequency_by_element_cm-1": {"Na": 199, "Y": 150, "Ru": 196, "H": 1091}, "debye_temperature_of_the_mean_frequency_K": 1511, "widest_gap_cm-1": 674, "branch_groups": [{"branches": 9, "range_cm-1": [0, 268], "kinetic_energy_percent": {"Y": 33, "Na": 33, "Ru": 32}}, {"branches": 3, "range_cm-1": [460, 561], "kinetic_energy_percent": {"H": 100}}, {"branches": 6, "range_cm-1": [807, 858], "kinetic_energy_percent": {"H": 100}}, {"branches": 3, "range_cm-1": [883, 912], "kinetic_energy_percent": {"H": 98}}, {"branches": 3, "range_cm-1": [1586, 1707], "kinetic_energy_percent": {"H": 98}}, {"branches": 3, "range_cm-1": [1856, 1894], "kinetic_energy_percent": {"H": 100}}], "zero_point_energy_meV_per_atom": 146.5, "vibrational_free_energy_meV_per_atom": {"50 K": 146, "100 K": 145, "200 K": 139, "298 K": 129, "600 K": 73, "1000 K": -43}, "vibrational_entropy_J_per_K_mol_atoms": {"50 K": 0.7, "100 K": 3.2, "200 K": 8.1, "298 K": 12.3, "600 K": 22.8, "1000 K": 33.0}, "isochoric_heat_capacity_J_per_K_mol_atoms": {"50 K": 2.0, "100 K": 5.3, "200 K": 9.0, "298 K": 12.0, "600 K": 18.1, "1000 K": 21.6}, "isochoric_specific_heat_at_298_K_J_per_g_K": 0.493, "mean_on_site_force_constant_N_per_m": {"Na": 57, "Y": 133, "Ru": 502, "H": 85}, "rms_displacement_along_one_axis_at_298_K_Å": {"Na": 0.103, "Y": 0.075, "Ru": 0.067, "H": 0.153}, "rms_displacement_along_one_axis_at_0_K_Å": {"Na": 0.063, "Y": 0.038, "Ru": 0.034, "H": 0.138}}, "ground_state": {"method": "r²SCAN", "program": "dft", "energy_above_hull_meV_per_atom": 0, "magnetic_order": "none"}, "notes_on_the_results": {"notes": ["The optical frequencies at Γ are without the shift of the longitudinal modes, which takes none above the highest.", "The zone's boundary is listed only where a wave doubles the cell. The softest mode there has 51% of its kinetic energy on Ru and 42% on Y, and moves the atoms mostly across the wavevector."]}, "run_times": {"this_property": ["r²SCAN single point, 5 runs (9 atoms, 256 k-points): 3 to 7 s each on 4 vCPUs (AMD EPYC), summing to 28 s.", "r²SCAN single point, 50 runs: from 6 s (18 atoms, 128 k-points) to 34 s (36 atoms, 64 k-points) on 16 vCPUs, summing to 13 min.", "r²SCAN DFPT permittivity and Born charges with their ground state (9 atoms, 6×6×6 k-mesh, further k-points of its own for the field's response): 5 s on 4 vCPUs (AMD EPYC).", "phonopy, phonon spectrum and thermal properties from given force constants (9 atoms): 2 s on 4 vCPUs (AMD EPYC).", "phonopy, phonon density of states from given force constants (9 atoms): 3 s on 4 vCPUs (AMD EPYC).", "phonopy, phonon dispersion from given force constants (9 atoms): 2 s on 4 vCPUs (AMD EPYC).", "Together these used 3.6 vCPU-hours."]}}